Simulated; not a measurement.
{"formula": "Hf2AlBi3", "space_group": "P-4m2", "property": "orbital make-up of the electronic states", "method": {"name": "r²SCAN, with Löwdin's projections of the states", "program": "our DFT code", "known_error": "In our tests on 61 crystals, our DFT code and VASP agreed within 0.05 eV on a centre and 1 point on a share nine times in ten, but another choice of orbitals often changes a share by 10 to 60% of itself, and typically moves a centre by 0.1 eV, or by 0.3 for an early metal's d and 0.7 for a metal's p."}, "notes": ["Our DFT code projects the states on free atoms' orbitals, made orthogonal by Löwdin's method, and our own script averages over energy, so counts and shares are approximate.", "A shell's centre is the mean energy of the middle 80% of its filled states, over all its element's atoms, and its marks are the means around their 10% and 90% points. Its count includes its share of the bonds, so a formally empty shell has one too.", "Energies are from the Fermi level, and states are counted down to −17 eV. A shell may have gaps between its marks, so its centre is a mean and needn't be a level. Weight in a distant band can pull a mark far out, and the centre too.", "Densities of states are of both spins, and are converged to about 5%, except beside narrow peaks and in dips. Those at the Fermi level are averaged over about 0.1 eV, so beside a steep edge they take in its tail.", "The rest of the states lies in shells that aren't named, such as most elements' outer s, or in no orbital, as between the atoms. Most metals' empty p shells aren't projected on, so their neighbours' counts and shares take in part of that weight.", "These states are calculated without spin–orbit coupling, which would split Bi 6p and Hf 5d."], "structure": {"cell": {"a": 4.041, "c": 8.866}, "sites": [["Hf", "2g", 0, 0.5, 0.2595], ["Al", "1a", 0, 0, 0], ["Bi", "1b", 0.5, 0.5, 0], ["Bi", "2g", 0, 0.5, 0.6196]], "relaxed_in": "r²SCAN", "starting_structure": "a calculated one from the Alexandria database"}, "values": {"filled_shells": {"Hf 5d": {"electrons_per_atom": 3.1, "centre_eV": -1.97, "lower_mark_eV": -7.0, "upper_mark_eV": -0.4}, "Al 3p": {"electrons_per_atom": 2.1, "centre_eV": null, "lower_mark_eV": null, "upper_mark_eV": -0.6}, "Bi 6s": {"electrons_per_atom": 1.6, "centre_eV": -11.16, "lower_mark_eV": -12.5, "upper_mark_eV": -7.4}, "Bi 6p": {"electrons_per_atom": 3.4, "centre_eV": -2.92, "lower_mark_eV": -5.8, "upper_mark_eV": -0.9}}, "states_at_the_fermi_level_per_eV_per_atom": 0.4, "mean_states_per_eV_per_atom_in_ranges_from_the_fermi_level": {"−1.5 to 0 eV": 0.67, "−0.3 to 0 eV": 0.46, "0 to 0.3 eV": 0.37, "0 to 1.5 eV": 0.32}, "shares_at_the_fermi_level_percent": {"Hf 5d": 50, "Bi 6p": 28, "Al 3p": 11, "Bi 6s": 2, "the rest": 8}, "states_at_the_fermi_level_per_eV_per_atom_of_its_element": {"Hf 5d": 0.6, "Al 3p": 0.27, "Bi 6s": 0.02, "Bi 6p": 0.22}}, "ground_state": {"method": "r²SCAN", "program": "our DFT code", "energy_above_hull_meV_per_atom": 77, "magnetic_order": "none"}, "notes_on_the_results": {"notes": ["Part of Al 3p lies far down, among the s bands, which pull its lower mark down to −11.5 eV, and can pull its centre too, which comes out at −3.58 eV, so neither is given as a value.", "Within 1.5 eV of the Fermi level the density of states, per eV and atom and averaged over about 0.1 eV, is highest (1.06) at −1.45 eV. It stays above half of that from −2.43 to −0.48 eV, which reaches beyond those 1.5 eV. Within 1.5 eV of the Fermi level it is lowest (0.19) at +1.00 eV."]}, "run_times": {"this_property": ["Our DFT code, r²SCAN single point with density of states (6 atoms, 324 k-points, 2,048-point k-mesh for the density of states): 88 s on 4 vCPUs (Intel Xeon)."]}}